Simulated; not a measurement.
{"subject": "A step of wet etching: the Si–N bond of Si(NH₂)₂(OH)–NH₂, attacked in water by H₃PO₄, with 3 further water molecules", "context": "The cluster is a free molecule that stands for one site of silicon nitride, with no lattice to hold it. The etchant is met in hot phosphoric acid. Clusters and etchants are crossed systematically, so this needn't be a workable etch, and one step's rate isn't a film's etch rate.", "cluster_smiles": "N[Si:1](N)(O)[NH2:2]", "etchant_smiles": "[OH:3]P(O)(O)=O", "numbered_atoms": "1 is the centre, 2 leaves it, and 3 or an atom like it attacks. Protons on N, O, S and halogens are free to move, so the names are of the starting forms.", "total_charge": 0, "method": {"search": "A learned potential (OrbMol-v2), with a correction for the solvent that we fitted to DFT, searched at random for the complexes, intermediates and saddles, with protons passing directly or by way of the other molecules. It kept only paths on which the named etchant breaks the named bond, though a water may bind the centre too, and which leave the cluster's other bonds whole. So an attack by another of the molecules, on another bond or on a capping group may be faster. Most of that search ran on a quicker network that we taught to copy the potential, which then refined the lowest. All structures are closed shells, so no path by way of radicals, or of the solid's own electrons and holes, was searched.", "structures_and_vibrations": "B3LYP-D4 in PySCF, in a C-PCM continuum of water with SMD's radii (but at least 2 Å for metals), then converged the lowest candidates, followed each saddle downhill to both its ends by relaxations in short steps, and gave the vibrations, by differences of its forces. Its basis is def2-SVP on H to F, and def2-TZVP on heavier atoms without the main groups' f functions, with diffuse functions on N, chalcogens and halogens. Every structure, vibration and energy here is from DFT or beyond. ", "energies": "Final energies are single points by PySCF, in the def2-TZVPD basis with density fitting, in SMD's continuum of water at 25 °C, with SMD18's radii for Br and I and at least 2 Å for each metal. Elements past Kr have def2's scalar-relativistic core potentials, and there is no other relativity, no spin–orbit coupling and no counterpoise correction. The second continuum is C-PCM, with 1.2 times the van der Waals radii (1.32 Å for H, and at least 2.4 Å for metals) and no surface tensions. The values in a vacuum are on the same structures. There most ions with two or more negative charges don't bind their last electrons, which only the basis holds in. CCSD(T) is a composite estimate of its basis limit in a vacuum, with ωB97M-V's solvation energy added: Hartree–Fock in quadruple zeta, MP2's correlation extrapolated from triple and quadruple zeta (both by PySCF), and Psi4's DLPNO-CCSD(T) less its local MP2 in triple zeta, with its normal cut-offs, but for a tight one on pairs and looser ones on triples. The bases are jun-cc-pV(n+d)Z for H, B to F and Al to Cl, cc-pwCVnZ for the d block, and aug-cc-pwCVnZ less its highest diffuse shell for the heavier p block, with core potentials from Cu on. The d block's outer cores and the heavier p block's d shells are correlated, and other cores are frozen. On 14 small reactions of ours, the local approximation was 0.014 eV (0.6% of their mean size) from canonical CCSD(T) on average, and at most 0.04 eV (3%), and bound every complex a little too weakly.", "charges_and_bond_orders": "Charges, Wiberg's bond orders (both in intrinsic atomic orbitals) and frontier levels are ωB97M-V's in SMD. Atoms are numbered by their lines in that point's own structure, and angles are in degrees.", "free_energies": "A free energy adds to each method's energy the zero-point and thermal terms of a rigid rotor and harmonic oscillator, with Grimme's free-rotor entropy for soft modes, at 1 mol/L. Each state is the lowest arrangement that was found for it, with no symmetry number or entropy of conformers, so values are for one bond. Changes of conformer and of hydrogen bonds, the moves of protons away from an intermediate's centre or within the reactants' and products' complexes, and a metal's uptake of water are all taken to be fast.", "barriers_and_rates": "The barrier is the largest rise in free energy along the path, from the separate reactants, their complex, or any intermediate that is reached before that rise's top. B3LYP-D4, with estimated thermal terms, judges which minima off the path are so reached. But where such a minimum seemed deep enough to raise the barrier, and its way in lay within about 30 kJ/mol of that top, ωB97M-V at 25 °C settles it for all methods. Every method's barrier is along the path that is lowest by ωB97M-V, which needn't be its own lowest. Rates are Eyring's, with no tunnelling or recrossing. The continuum is that of pure water at 25 °C at every temperature, which is a rough stand-in for a hot or concentrated bath, and its own entropy is counted in the energy. Bringing molecules together costs a gas's entropy here, so a barrier from the separate reactants probably grows too fast with temperature, by roughly 15 kJ/mol in 100 K, and these rates give no reliable activation energy."}, "known_errors": "These calculations missed their check against measurements, in every method. On 31 measured rates of molecules in water, ωB97M-V's barriers are 13 kJ/mol (17%) off on average, which is over a hundredfold in rate. It orders 49 of 53 clearly different pairs of molecules' rates rightly, but its differences are about as far off as the measured ones are large. Against 19 etch rates of Si, Ge and their compounds, each taken as one site's barrier, it's 27 kJ/mol (30%) off, and orders only 16 of 21 clear pairs rightly, so it doesn't predict selectivities. Its 22 activation energies are 30 kJ/mol (51%) too low on average. No molecule tested an oxidation, fluoride's attack on Si, or any bond of Si or Ge but Si–O, and nothing tested HfO₂, ZrO₂, a low-k film or any III–V compound but AlN. For Si–N bonds, ωB97M-V's barriers are 38 kJ/mol (40%) too low on average against six etch rates of silicon nitride, and they wrongly make it faster than silica in dilute HF. In our own tests, three new searches in place of the one, with an earlier and less thorough way of following them up, moved 102 barriers by 4 kJ/mol (6%) on average, 13 of them by over 10, and by at most 26. Converging and vibrating the structures again in a triple-zeta basis on every atom moved 21 smaller cases' barriers by 1.2 kJ/mol (1.4%) on average, and by at most 4. The forces leave out the grid's response. Adding it, on a finer grid, moved 34 structures' free energies by 0.3 kJ/mol on average (0.4% of a typical barrier), and by at most 3.", "separate_reactants": {"about": "The zero of every level is the cluster alone at 1 mol/L, and the etchant together with its waters at 1 mol/L, each in the continuum.", "cluster": {"centre": "Si2", "centre's_charge": 1.79, "centre's_neighbours": [{"atoms": "Si2–N4", "group": "NH₂, which leaves", "length_ang": 1.707, "bond_order": 0.83, "charge": -1.06, "hydrogen_bonds_accepted": 0}, {"atoms": "Si2–N1", "group": "NH₂", "length_ang": 1.719, "bond_order": 0.8, "charge": -1.07, "hydrogen_bonds_accepted": 0, "angle_from_the_leaving_atom": 105}, {"atoms": "Si2–N3", "group": "NH₂", "length_ang": 1.716, "bond_order": 0.8, "charge": -1.06, "hydrogen_bonds_accepted": 0, "angle_from_the_leaving_atom": 106}, {"atoms": "Si2–O5", "group": "OH", "length_ang": 1.669, "bond_order": 0.7, "charge": -0.93, "hydrogen_bonds_accepted": 0, "angle_from_the_leaving_atom": 119}], "highest_filled_eV": -9.306, "lowest_empty_eV": 0.772}, "etchant_with_its_waters": {"molecules": "H₃PO₄ + 3 H₂O", "highest_filled_eV": -11.023, "imaginary_modes_counted_as_real_per_cm": ["14i"]}}, "mechanism": "associative: the centre takes a new group, and the bond breaks afterwards", "lowest_path_found": [{"point": "the reactants' complex", "molecules": "SiH₈N₃O⁺ + H₂PO₄⁻ + 3 H₂O", "free_energy_at_25_C_kJ_per_mol": {"ωB97M-V": -10.4, "PBE0-D3(BJ)": -22.8, "r²SCAN-D4": -23.1, "LC-ωPBE-D3(BJ)": -16.4, "ωB97M-V in C-PCM": -7.6}, "energy_without_thermal_terms_by_ωB97M-V_kJ_per_mol": -79.9, "centre": "Si2", "centre's_charge": 1.84, "centre's_neighbours": [{"atoms": "Si2–N5", "group": "NH₃, which leaves", "length_ang": 1.851, "bond_order": 0.52, "charge": -0.8, "hydrogen_bonds_accepted": 0}, {"atoms": "Si2–N1", "group": "NH₂", "length_ang": 1.71, "bond_order": 0.8, "charge": -1.03, "hydrogen_bonds_accepted": 1, "angle_from_the_leaving_atom": 102}, {"atoms": "Si2–N3", "group": "NH₂", "length_ang": 1.678, "bond_order": 0.9, "charge": -1.04, "hydrogen_bonds_accepted": 0, "angle_from_the_leaving_atom": 114}, {"atoms": "Si2–O4", "group": "OH", "length_ang": 1.615, "bond_order": 0.82, "charge": -0.94, "hydrogen_bonds_accepted": 0, "angle_from_the_leaving_atom": 103}]}, {"point": "saddle 1", "what": "Between the two ends of its descents, Si2–O10 forms and H21 moves from O6 to N3.", "unstable_mode_per_cm": "107i", "that_mode_mostly_changes": ["Si2–O10"], "free_energy_at_25_C_kJ_per_mol": {"ωB97M-V": 5.1, "PBE0-D3(BJ)": -0.9, "r²SCAN-D4": -5.1, "LC-ωPBE-D3(BJ)": 1.6, "ωB97M-V in C-PCM": 6.5}, "energy_without_thermal_terms_by_ωB97M-V_kJ_per_mol": -64.7, "centre": "Si2", "centre's_charge": 1.8, "centre's_neighbours": [{"atoms": "Si2–N5", "group": "NH₂, which leaves", "length_ang": 1.687, "bond_order": 0.88, "charge": -1.04, "hydrogen_bonds_accepted": 0}, {"atoms": "Si2–N1", "group": "NH₃", "length_ang": 1.895, "bond_order": 0.5, "charge": -0.77, "hydrogen_bonds_accepted": 0, "angle_from_the_leaving_atom": 96}, {"atoms": "Si2–N3", "group": "NH₂", "length_ang": 1.737, "bond_order": 0.73, "charge": -1.01, "hydrogen_bonds_accepted": 1, "angle_from_the_leaving_atom": 116}, {"atoms": "Si2–O4", "group": "OH", "length_ang": 1.629, "bond_order": 0.8, "charge": -0.92, "hydrogen_bonds_accepted": 0, "angle_from_the_leaving_atom": 126}, {"atoms": "Si2–O10", "group": "O(P)", "length_ang": 2.434, "bond_order": 0.18, "charge": -1.02, "hydrogen_bonds_accepted": 1, "angle_from_the_leaving_atom": 80}], "other_changing_bonds": [{"atoms": "O6–H21", "length_ang": 1.024, "bond_order": 0.67}]}, {"point": "intermediate 1", "what": "an adduct", "molecules": "SiH₁₀PN₃O₅ + 3 H₂O", "free_energy_at_25_C_kJ_per_mol": {"ωB97M-V": -73.4, "PBE0-D3(BJ)": -80.9, "r²SCAN-D4": -84.3, "LC-ωPBE-D3(BJ)": -80.6, "ωB97M-V in C-PCM": -67.1}, "energy_without_thermal_terms_by_ωB97M-V_kJ_per_mol": -164.8, "note": "It's the same molecule as intermediate 2, but for its conformer and any protons away from the centre, with a like group named as the one that leaves. So no saddle need be crossed between them.", "centre": "Si2", "centre's_charge": 1.8, "centre's_neighbours": [{"atoms": "Si2–N5", "group": "NH₂, which leaves", "length_ang": 1.729, "bond_order": 0.79, "charge": -1.02, "hydrogen_bonds_accepted": 1}, {"atoms": "Si2–N1", "group": "NH₃", "length_ang": 1.961, "bond_order": 0.46, "charge": -0.77, "hydrogen_bonds_accepted": 0, "angle_from_the_leaving_atom": 90}, {"atoms": "Si2–N3", "group": "NH₃", "length_ang": 1.934, "bond_order": 0.47, "charge": -0.77, "hydrogen_bonds_accepted": 0, "angle_from_the_leaving_atom": 91}, {"atoms": "Si2–O4", "group": "OH", "length_ang": 1.661, "bond_order": 0.73, "charge": -0.91, "hydrogen_bonds_accepted": 0, "angle_from_the_leaving_atom": 124}, {"atoms": "Si2–O9", "group": "O(P)", "length_ang": 1.667, "bond_order": 0.65, "charge": -0.99, "hydrogen_bonds_accepted": 0, "angle_from_the_leaving_atom": 121}]}, {"point": "intermediate 2", "what": "an adduct", "molecules": "SiH₁₀PN₃O₅ + 3 H₂O", "free_energy_at_25_C_kJ_per_mol": {"ωB97M-V": -73.7, "PBE0-D3(BJ)": -81.3, "r²SCAN-D4": -84.6, "LC-ωPBE-D3(BJ)": -81.0, "ωB97M-V in C-PCM": -67.4}, "energy_without_thermal_terms_by_ωB97M-V_kJ_per_mol": -164.9, "note": "It's the same molecule as intermediate 1, but for its conformer and any protons away from the centre, with a like group named as the one that leaves. So no saddle need be crossed between them.", "centre": "Si2", "centre's_charge": 1.8, "centre's_neighbours": [{"atoms": "Si2–N5", "group": "NH₃, which leaves", "length_ang": 1.941, "bond_order": 0.46, "charge": -0.77, "hydrogen_bonds_accepted": 0}, {"atoms": "Si2–N1", "group": "NH₂", "length_ang": 1.729, "bond_order": 0.79, "charge": -1.02, "hydrogen_bonds_accepted": 1, "angle_from_the_leaving_atom": 90}, {"atoms": "Si2–N3", "group": "NH₃", "length_ang": 1.95, "bond_order": 0.47, "charge": -0.77, "hydrogen_bonds_accepted": 0, "angle_from_the_leaving_atom": 178}, {"atoms": "Si2–O4", "group": "OH", "length_ang": 1.661, "bond_order": 0.73, "charge": -0.91, "hydrogen_bonds_accepted": 0, "angle_from_the_leaving_atom": 88}, {"atoms": "Si2–O9", "group": "O(P)", "length_ang": 1.667, "bond_order": 0.64, "charge": -1.0, "hydrogen_bonds_accepted": 0, "angle_from_the_leaving_atom": 88}]}, {"point": "saddle 2", "what": "Between the two ends of its descents, Si2–N5 breaks.", "unstable_mode_per_cm": "147i", "that_mode_mostly_changes": ["Si2–N5"], "free_energy_at_25_C_kJ_per_mol": {"ωB97M-V": -31.4, "PBE0-D3(BJ)": -37.0, "r²SCAN-D4": -40.8, "LC-ωPBE-D3(BJ)": -32.6, "ωB97M-V in C-PCM": -27.0}, "energy_without_thermal_terms_by_ωB97M-V_kJ_per_mol": -107.6, "centre": "Si2", "centre's_charge": 1.87, "centre's_neighbours": [{"atoms": "Si2–N5", "group": "NH₃, which leaves", "length_ang": 2.949, "bond_order": 0.08, "charge": -0.86, "hydrogen_bonds_accepted": 0}, {"atoms": "Si2–N1", "group": "NH₃", "length_ang": 1.823, "bond_order": 0.58, "charge": -0.8, "hydrogen_bonds_accepted": 0, "angle_from_the_leaving_atom": 172}, {"atoms": "Si2–N3", "group": "NH₂", "length_ang": 1.703, "bond_order": 0.82, "charge": -1.03, "hydrogen_bonds_accepted": 1, "angle_from_the_leaving_atom": 83}, {"atoms": "Si2–O4", "group": "OH", "length_ang": 1.628, "bond_order": 0.79, "charge": -0.9, "hydrogen_bonds_accepted": 0, "angle_from_the_leaving_atom": 73}, {"atoms": "Si2–O9", "group": "O(P)", "length_ang": 1.62, "bond_order": 0.74, "charge": -0.98, "hydrogen_bonds_accepted": 0, "angle_from_the_leaving_atom": 77}]}, {"point": "the products' complex", "molecules": "SiH₆PN₂O₅⁻ + NH₄⁺ + 3 H₂O", "free_energy_at_25_C_kJ_per_mol": {"ωB97M-V": -73.5, "PBE0-D3(BJ)": -87.2, "r²SCAN-D4": -91.5, "LC-ωPBE-D3(BJ)": -81.5, "ωB97M-V in C-PCM": -66.6}, "energy_without_thermal_terms_by_ωB97M-V_kJ_per_mol": -148.1, "centre": "Si2", "centre's_charge": 1.89, "centre's_neighbours": [{"atoms": "Si2–N5", "group": "NH₄, which leaves", "length_ang": 4.289, "bond_order": 0, "charge": -0.62, "hydrogen_bonds_accepted": 0}, {"atoms": "Si2–N1", "group": "NH₃", "length_ang": 1.831, "bond_order": 0.54, "charge": -0.82, "hydrogen_bonds_accepted": 0}, {"atoms": "Si2–N3", "group": "NH₂", "length_ang": 1.68, "bond_order": 0.88, "charge": -1.06, "hydrogen_bonds_accepted": 0}, {"atoms": "Si2–O4", "group": "OH", "length_ang": 1.616, "bond_order": 0.82, "charge": -0.93, "hydrogen_bonds_accepted": 0}, {"atoms": "Si2–O9", "group": "O(P)", "length_ang": 1.617, "bond_order": 0.77, "charge": -1.0, "hydrogen_bonds_accepted": 0}]}], "barrier": {"at_25_C_kJ_per_mol": {"ωB97M-V": 42.3, "PBE0-D3(BJ)": 44.3, "r²SCAN-D4": 43.8, "LC-ωPBE-D3(BJ)": 48.5, "ωB97M-V in C-PCM": 40.3}, "range_over_the_methods_kJ_per_mol": 8.2, "that_range_as_percent_of_ωB97M-V's_barrier": 19, "by_ωB97M-V_it_runs": "from intermediate 2 to saddle 2", "its_parts_by_ωB97M-V_kJ_per_mol": {"energy_in_a_vacuum": 40.7, "the_continuum": 16.5, "zero_point_energy": -11.5, "thermal_enthalpy": 2.3, "minus_T_times_entropy": -5.7}, "the_same_rise_by_the_structures'_B3LYP-D4_kJ_per_mol": 32.9}, "rates": [{"celsius": 25, "barrier_by_ωB97M-V_kJ_per_mol": 42.3, "log10_of_the_rate_per_second_with_1_mol_per_L_of_etchant": {"ωB97M-V": 5.4, "PBE0-D3(BJ)": 5.0, "r²SCAN-D4": 5.1, "LC-ωPBE-D3(BJ)": 4.3, "ωB97M-V in C-PCM": 5.7}}, {"celsius": 80, "barrier_by_ωB97M-V_kJ_per_mol": 41.5, "log10_of_the_rate_per_second_with_1_mol_per_L_of_etchant": {"ωB97M-V": 6.7, "PBE0-D3(BJ)": 6.4, "r²SCAN-D4": 6.5, "LC-ωPBE-D3(BJ)": 5.8, "ωB97M-V in C-PCM": 7.0}}, {"celsius": 160, "barrier_by_ωB97M-V_kJ_per_mol": 40.4, "log10_of_the_rate_per_second_with_1_mol_per_L_of_etchant": {"ωB97M-V": 8.1, "PBE0-D3(BJ)": 7.8, "r²SCAN-D4": 7.9, "LC-ωPBE-D3(BJ)": 7.3, "ωB97M-V in C-PCM": 8.3}}], "another_path": {"mechanism": "associative: the centre takes a new group, and the bond breaks afterwards", "points": ["the reactants' complex", {"point": "saddle 3", "what": "Between the two ends of its descents, Si2–O10 forms and H23 moves from O9 to N3.", "unstable_mode_per_cm": "141i", "that_mode_mostly_changes": ["Si2–O10"], "free_energy_at_25_C_kJ_per_mol": {"ωB97M-V": 5.8, "PBE0-D3(BJ)": -1.3, "r²SCAN-D4": -4.8, "LC-ωPBE-D3(BJ)": 0.0, "ωB97M-V in C-PCM": 16.8}, "energy_without_thermal_terms_by_ωB97M-V_kJ_per_mol": -68.2, "centre": "Si2", "centre's_charge": 1.8, "centre's_neighbours": [{"atoms": "Si2–N5", "group": "NH₃, which leaves", "length_ang": 1.902, "bond_order": 0.49, "charge": -0.77, "hydrogen_bonds_accepted": 0}, {"atoms": "Si2–N1", "group": "NH₂", "length_ang": 1.71, "bond_order": 0.83, "charge": -1.01, "hydrogen_bonds_accepted": 1, "angle_from_the_leaving_atom": 96}, {"atoms": "Si2–N3", "group": "NH₂", "length_ang": 1.736, "bond_order": 0.74, "charge": -1.0, "hydrogen_bonds_accepted": 1, "angle_from_the_leaving_atom": 100}, {"atoms": "Si2–O4", "group": "OH", "length_ang": 1.623, "bond_order": 0.82, "charge": -0.91, "hydrogen_bonds_accepted": 0, "angle_from_the_leaving_atom": 93}, {"atoms": "Si2–O10", "group": "O(P)", "length_ang": 2.382, "bond_order": 0.19, "charge": -1.01, "hydrogen_bonds_accepted": 2, "angle_from_the_leaving_atom": 173}], "other_changing_bonds": [{"atoms": "O9–H23", "length_ang": 1.026, "bond_order": 0.66}]}, "intermediate 2", "saddle 2", "the products' complex"], "barrier_at_25_C_kJ_per_mol": {"ωB97M-V": 42.3, "PBE0-D3(BJ)": 44.3, "r²SCAN-D4": 43.8, "LC-ωPBE-D3(BJ)": 48.5, "ωB97M-V in C-PCM": 40.3}}, "other_minima": [{"point": "intermediate 3", "what": "an adduct", "molecules": "SiH₁₀PN₃O₅ + 3 H₂O", "free_energy_at_25_C_kJ_per_mol": {"ωB97M-V": -43.6, "PBE0-D3(BJ)": -55.2, "r²SCAN-D4": -60.7, "LC-ωPBE-D3(BJ)": -54.4, "ωB97M-V in C-PCM": -25.7}, "energy_without_thermal_terms_by_ωB97M-V_kJ_per_mol": -140.5, "centre": "Si2", "centre's_charge": 1.84, "centre's_neighbours": [{"atoms": "Si2–N5", "group": "NH₃, which leaves", "length_ang": 1.924, "bond_order": 0.48, "charge": -0.77, "hydrogen_bonds_accepted": 0}, {"atoms": "Si2–N1", "group": "NH₃", "length_ang": 1.858, "bond_order": 0.55, "charge": -0.8, "hydrogen_bonds_accepted": 0, "angle_from_the_leaving_atom": 88}, {"atoms": "Si2–N3", "group": "NH₃", "length_ang": 1.922, "bond_order": 0.5, "charge": -0.78, "hydrogen_bonds_accepted": 0, "angle_from_the_leaving_atom": 176}, {"atoms": "Si2–O4", "group": "OH", "length_ang": 1.643, "bond_order": 0.78, "charge": -0.89, "hydrogen_bonds_accepted": 0, "angle_from_the_leaving_atom": 89}, {"atoms": "Si2–O9", "group": "O(P)", "length_ang": 1.632, "bond_order": 0.74, "charge": -1.0, "hydrogen_bonds_accepted": 0, "angle_from_the_leaving_atom": 88}]}], "ways_into_side_wells": [{"from": "intermediate 1", "to": "intermediate 3", "point": "saddle 4", "what": "Between the two ends of its descents, H19 moves from O12 to N5 and H25 moves from O6 to O12.", "unstable_mode_per_cm": "932i", "that_mode_mostly_changes": ["N5–H19", "O12–H19"], "free_energy_at_25_C_kJ_per_mol": {"ωB97M-V": -26.4, "PBE0-D3(BJ)": -46.7, "r²SCAN-D4": -53.4, "LC-ωPBE-D3(BJ)": -41.5, "ωB97M-V in C-PCM": -5.5}, "energy_without_thermal_terms_by_ωB97M-V_kJ_per_mol": -112.8, "centre": "Si2", "centre's_charge": 1.83, "centre's_neighbours": [{"atoms": "Si2–N5", "group": "NH₂, which leaves", "length_ang": 1.794, "bond_order": 0.65, "charge": -0.91, "hydrogen_bonds_accepted": 1}, {"atoms": "Si2–N1", "group": "NH₃", "length_ang": 1.961, "bond_order": 0.46, "charge": -0.77, "hydrogen_bonds_accepted": 0, "angle_from_the_leaving_atom": 88}, {"atoms": "Si2–N3", "group": "NH₃", "length_ang": 1.926, "bond_order": 0.48, "charge": -0.77, "hydrogen_bonds_accepted": 0, "angle_from_the_leaving_atom": 91}, {"atoms": "Si2–O4", "group": "OH", "length_ang": 1.654, "bond_order": 0.76, "charge": -0.9, "hydrogen_bonds_accepted": 0, "angle_from_the_leaving_atom": 122}, {"atoms": "Si2–O9", "group": "O(P)", "length_ang": 1.637, "bond_order": 0.72, "charge": -1.0, "hydrogen_bonds_accepted": 0, "angle_from_the_leaving_atom": 119}], "other_changing_bonds": [{"atoms": "N5–H19", "length_ang": 1.321, "bond_order": 0.41}, {"atoms": "O6–H25", "length_ang": 1.521, "bond_order": 0.2}, {"atoms": "O12–H19", "length_ang": 1.201, "bond_order": 0.44}, {"atoms": "O12–H25", "length_ang": 1.034, "bond_order": 0.64}]}, {"from": "intermediate 3", "to": "an adduct", "point": "saddle 5", "what": "Between the two ends of its descents, Si2–O10 forms.", "unstable_mode_per_cm": "149i", "that_mode_mostly_changes": ["Si2–O10"], "free_energy_at_25_C_kJ_per_mol": {"ωB97M-V": -29.5, "PBE0-D3(BJ)": -34.9, "r²SCAN-D4": -42.2, "LC-ωPBE-D3(BJ)": -38.0, "ωB97M-V in C-PCM": -10.8}, "energy_without_thermal_terms_by_ωB97M-V_kJ_per_mol": -125.7, "centre": "Si2", "centre's_charge": 1.81, "centre's_neighbours": [{"atoms": "Si2–N5", "group": "NH₃, which leaves", "length_ang": 1.912, "bond_order": 0.5, "charge": -0.77, "hydrogen_bonds_accepted": 0}, {"atoms": "Si2–N1", "group": "NH₃", "length_ang": 1.883, "bond_order": 0.53, "charge": -0.77, "hydrogen_bonds_accepted": 0, "angle_from_the_leaving_atom": 89}, {"atoms": "Si2–N3", "group": "NH₃", "length_ang": 1.939, "bond_order": 0.49, "charge": -0.77, "hydrogen_bonds_accepted": 0, "angle_from_the_leaving_atom": 175}, {"atoms": "Si2–O4", "group": "OH", "length_ang": 1.654, "bond_order": 0.75, "charge": -0.91, "hydrogen_bonds_accepted": 0, "angle_from_the_leaving_atom": 89}, {"atoms": "Si2–O9", "group": "O(P)", "length_ang": 1.671, "bond_order": 0.68, "charge": -1.01, "hydrogen_bonds_accepted": 0, "angle_from_the_leaving_atom": 92}, {"atoms": "Si2–O10", "group": "O(P)", "length_ang": 2.55, "bond_order": 0.12, "charge": -1.09, "hydrogen_bonds_accepted": 1, "angle_from_the_leaving_atom": 85}]}, {"from": "intermediate 2", "to": "intermediate 3", "point": "saddle 6", "what": "Between the two ends of its descents, H15 moves from O13 to N1 and H29 moves from O10 to O13.", "unstable_mode_per_cm": "902i", "that_mode_mostly_changes": ["N1–H15", "O13–H15"], "free_energy_at_25_C_kJ_per_mol": {"ωB97M-V": -34.7, "PBE0-D3(BJ)": -52.7, "r²SCAN-D4": -60.7, "LC-ωPBE-D3(BJ)": -48.6, "ωB97M-V in C-PCM": -18.5}, "energy_without_thermal_terms_by_ωB97M-V_kJ_per_mol": -120.6, "centre": "Si2", "centre's_charge": 1.82, "centre's_neighbours": [{"atoms": "Si2–N5", "group": "NH₃, which leaves", "length_ang": 1.941, "bond_order": 0.46, "charge": -0.77, "hydrogen_bonds_accepted": 0}, {"atoms": "Si2–N1", "group": "NH₂", "length_ang": 1.792, "bond_order": 0.65, "charge": -0.91, "hydrogen_bonds_accepted": 1, "angle_from_the_leaving_atom": 89}, {"atoms": "Si2–N3", "group": "NH₃", "length_ang": 1.939, "bond_order": 0.48, "charge": -0.78, "hydrogen_bonds_accepted": 0, "angle_from_the_leaving_atom": 178}, {"atoms": "Si2–O4", "group": "OH", "length_ang": 1.651, "bond_order": 0.76, "charge": -0.9, "hydrogen_bonds_accepted": 0, "angle_from_the_leaving_atom": 88}, {"atoms": "Si2–O9", "group": "O(P)", "length_ang": 1.644, "bond_order": 0.71, "charge": -1.01, "hydrogen_bonds_accepted": 0, "angle_from_the_leaving_atom": 88}], "other_changing_bonds": [{"atoms": "N1–H15", "length_ang": 1.332, "bond_order": 0.4}, {"atoms": "O10–H29", "length_ang": 1.512, "bond_order": 0.21}, {"atoms": "O13–H15", "length_ang": 1.19, "bond_order": 0.45}, {"atoms": "O13–H29", "length_ang": 1.04, "bond_order": 0.63}]}], "net_reaction": {"about": "That bond's reaction with the neutral reagent, between separate molecules in the continuum with no explicit water, each at 1 mol/L but for water, which is pure. The form of N[Si](N)(O)OP(=O)(O)O that is used has NH₃(Si) and O(P) in place of the named form's NH₂(Si) and OH(P), since none was found that is clearly lower by ωB97M-V. Against eight measured equilibria, ωB97M-V's net reactions are 28 kJ/mol (109%) too favourable for the four in which HF replaces a borate's OH, and 6 (47%) off on average for the rest.", "smiles": "N[Si](N)(N)O + O=P(O)(O)O >> N + N[Si](N)(O)OP(=O)(O)O", "free_energy_at_25_C_kJ_per_mol": {"ωB97M-V": -73.8, "PBE0-D3(BJ)": -76.4, "r²SCAN-D4": -80.0, "LC-ωPBE-D3(BJ)": -77.8, "CCSD(T)": -74.4, "ωB97M-V in C-PCM": -68.4}, "energy_without_thermal_terms_by_ωB97M-V_kJ_per_mol": -87.3}, "other_saddles_or_held_points": {"about": "These are the structures' own B3LYP-D4 energies, with no thermal terms, above the reactants' complex. None is on the paths above.", "list": [{"between": ["the products' complex", "an adduct"], "is_a_saddle": true, "energy_kJ_per_mol": -9.5, "changing_bonds_ang": ["Si–N 3.02"]}, {"between": ["intermediate 3", "an adduct"], "is_a_saddle": true, "energy_kJ_per_mol": -3.0, "changing_bonds_ang": ["O–H 1.07", "O–H 1.02", "O–H 1.43", "O–H 1.27", "O–H 1.16", "O–H 1.55"]}, {"between": ["intermediate 2", "an adduct"], "is_a_saddle": true, "energy_kJ_per_mol": 1.1, "changing_bonds_ang": ["N–H 1.50", "O–H 1.25", "O–H 1.08", "O–H 1.17"]}, {"between": ["the products' complex", "an adduct"], "is_a_saddle": true, "energy_kJ_per_mol": 3.4, "changing_bonds_ang": ["Si–N 2.79"]}, {"between": ["the reactants' complex", "an adduct"], "is_a_saddle": true, "energy_kJ_per_mol": 25.5, "changing_bonds_ang": ["Si–O 2.79"]}]}, "starts_in_the_search": 9056, "series": ["Si–NH₂, with NH₂ or OH on the centre, in which what changes is the number of OH groups on the centre", "Si(NH₂)₂(OH)–NH₂ with each etchant"], "structures_ang": {"the separate cluster": ["N 0.001 1.604 -0.238", "Si 0.127 -0.075 0.105", "N -1.036 -0.932 1.031", "N 0.137 -0.829 -1.426", "O 1.470 -0.211 1.086", "H -0.708 1.931 -0.892", "H 0.132 2.283 0.509", "H -1.070 -0.804 2.040", "H -1.974 -1.060 0.658", "H 0.073 -1.840 -1.516", "H 0.624 -0.414 -2.216", "H 2.225 0.349 0.857"], "the reactants' complex": ["N 0.799 -0.767 -2.200", "Si 1.376 0.832 -2.020", "N 2.435 1.261 -3.248", "O 0.281 2.006 -1.844", "N 2.169 0.769 -0.349", "O -2.540 -0.050 0.489", "P -1.426 0.869 1.170", "O -1.129 2.077 0.320", "O -1.873 1.110 2.583", "O -0.087 -0.020 1.135", "O -2.039 -1.019 4.225", "O -2.057 -0.654 -2.038", "O -0.245 -2.216 2.573", "H 0.928 -1.440 -1.443", "H 0.940 -1.229 -3.099", "H 2.647 2.230 -3.476", "H 3.097 0.607 -3.659", "H -0.296 2.035 -1.012", "H 2.531 1.685 -0.054", "H 2.954 0.107 -0.292", "H 1.460 0.478 0.362", "H -2.360 -0.283 -0.473", "H -2.008 -0.191 3.673", "H -1.701 -0.759 5.095", "H -0.863 -1.886 3.277", "H -2.390 -1.536 -2.264", "H -1.072 -0.715 -2.134", "H -0.116 -0.874 1.672", "H 0.582 -2.427 3.034"], "saddle 1": ["N 3.044 2.242 1.731", "Si 1.660 1.417 0.734", "N 1.478 -0.067 1.618", "O 2.573 1.267 -0.606", "N 0.494 2.602 1.023", "O -1.011 -0.877 1.128", "P -1.171 -0.455 -0.400", "O -0.759 -1.737 -1.260", "O -2.606 -0.089 -0.649", "O -0.118 0.590 -0.709", "O -2.508 -3.728 -1.138", "O 1.297 0.693 -2.949", "O -4.494 -1.998 -0.458", "H 3.898 1.671 1.725", "H 3.310 3.160 1.352", "H 1.552 0.028 2.634", "H 2.103 -0.821 1.326", "H 2.183 1.030 -1.483", "H 0.728 3.515 1.402", "H -0.412 2.580 0.566", "H -0.057 -0.655 1.425", "H -1.403 -2.508 -1.203", "H 2.800 2.392 2.717", "H -3.316 -3.211 -0.880", "H -2.335 -4.323 -0.392", "H 0.587 0.567 -2.269", "H 1.480 -0.194 -3.294", "H -5.147 -1.850 -1.158", "H -3.850 -1.242 -0.533"], "intermediate 1": ["N 1.873 -0.813 0.972", "Si 0.992 0.624 -0.030", "N 0.073 1.988 -1.048", "O 2.365 0.997 -0.887", "N 0.532 1.376 1.457", "O -2.393 -0.027 -0.368", "P -1.416 -1.096 -1.052", "O -1.561 -2.441 -0.392", "O 0.048 -0.562 -0.726", "O -1.644 -1.019 -2.533", "O -0.266 0.956 -3.765", "O -1.893 0.051 2.247", "O -0.450 -2.326 2.061", "H 2.324 -1.485 0.343", "H 1.172 -1.356 1.506", "H -0.904 2.099 -0.759", "H 0.049 1.738 -2.055", "H 3.181 0.510 -0.705", "H -1.089 0.601 2.073", "H 1.061 1.180 2.305", "H 0.246 2.353 1.457", "H 2.594 -0.501 1.632", "H 0.515 2.909 -0.972", "H -0.764 0.192 -3.371", "H -2.324 -0.012 0.634", "H -1.508 -0.845 2.378", "H 0.546 0.568 -4.123", "H -0.862 -2.498 1.172", "H -0.498 -3.161 2.549"], "intermediate 2": ["N 1.433 1.487 -0.227", "Si -0.149 0.952 -0.673", "N -0.898 1.791 0.920", "O -1.168 1.773 -1.695", "N 0.579 0.041 -2.225", "O -0.249 -2.896 0.431", "P -0.825 -1.619 0.982", "O -2.227 -1.660 1.516", "O -0.741 -0.524 -0.170", "O 0.106 -1.041 2.150", "O -3.566 0.681 1.311", "O 1.966 -2.306 -0.992", "O 2.580 -0.718 1.220", "H 2.160 1.553 -0.937", "H 2.293 0.114 0.767", "H -0.829 2.814 0.927", "H -0.428 1.460 1.770", "H -1.789 2.415 -1.324", "H 1.115 0.646 -2.856", "H 1.190 -0.745 -1.943", "H -0.172 -0.369 -2.787", "H 1.540 2.251 0.438", "H -1.900 1.544 1.038", "H -3.136 -0.213 1.377", "H -4.087 0.648 0.495", "H 1.155 -2.639 -0.519", "H 2.397 -3.087 -1.369", "H 2.574 -1.370 0.484", "H 1.076 -0.983 1.892"], "saddle 2": ["N 1.617 0.824 0.628", "Si 0.279 0.987 -0.599", "N 0.836 0.045 -1.904", "O 0.198 2.610 -0.692", "N -1.885 1.649 -2.490", "O -1.757 -2.062 -0.006", "P -1.701 -0.828 0.996", "O -0.758 -1.113 2.142", "O -1.029 0.351 0.116", "O -3.095 -0.417 1.319", "O 1.718 -1.937 1.463", "O 0.463 1.098 3.191", "O 0.627 -2.683 -0.950", "H 1.891 -0.167 0.797", "H 1.300 1.162 1.569", "H 0.772 -1.809 -1.385", "H 0.259 0.017 -2.745", "H -0.477 2.887 -1.340", "H -2.708 2.064 -2.047", "H -1.807 2.076 -3.416", "H -2.120 0.666 -2.648", "H 2.465 1.345 0.377", "H 1.813 0.174 -2.177", "H 0.824 -1.728 1.843", "H 2.239 -2.336 2.175", "H -0.190 1.801 3.330", "H -0.066 0.303 2.927", "H -0.860 -2.371 -0.354", "H 1.152 -2.608 -0.120"], "the products' complex": ["N 1.860 -0.387 -1.328", "Si 0.816 0.995 -0.735", "N 1.683 2.433 -0.742", "O -0.424 1.093 -1.767", "N -2.873 1.502 1.394", "O 1.070 -1.383 2.265", "P -0.147 -0.702 1.674", "O -0.920 -1.579 0.684", "O 0.442 0.553 0.775", "O -1.053 -0.024 2.688", "O -2.551 -0.230 -0.888", "O 0.292 -2.748 -1.375", "O 3.374 -1.149 0.934", "H 2.581 -0.631 -0.607", "H 2.347 -0.171 -2.205", "H 1.710 3.030 -1.566", "H -3.779 1.572 1.868", "H -1.268 0.599 -1.557", "H -2.181 0.940 1.983", "H -2.508 2.445 1.226", "H -2.984 1.007 0.489", "H 1.309 -1.267 -1.484", "H 2.484 2.584 -0.133", "H -3.116 -0.778 -1.452", "H -2.025 -0.853 -0.302", "H -0.363 -2.791 -2.087", "H -0.202 -2.387 -0.586", "H 2.543 -1.233 1.483", "H 3.884 -0.439 1.351"], "saddle 3": ["N -1.435 -0.615 -0.695", "Si -0.765 0.905 -0.288", "N -0.618 1.223 1.412", "O 0.166 1.842 -1.231", "N -2.337 1.907 -0.664", "O 1.002 -2.540 1.357", "P 1.761 -1.151 1.136", "O 3.223 -1.434 1.114", "O 1.369 -0.244 2.383", "O 1.183 -0.453 -0.101", "O 1.375 -1.881 -2.473", "O -1.632 -2.239 1.619", "O 2.785 1.217 -1.517", "H -0.798 -1.336 -1.027", "H -2.294 -0.630 -1.246", "H -0.407 2.198 1.635", "H -1.434 0.946 1.965", "H -2.216 2.898 -0.422", "H -2.596 1.883 -1.658", "H -3.158 1.580 -0.139", "H 0.011 -2.453 1.489", "H 1.135 1.678 -1.349", "H 0.595 0.373 2.114", "H 1.340 -1.372 -1.631", "H 1.470 -1.205 -3.160", "H -1.731 -1.607 0.863", "H -1.845 -1.723 2.413", "H 3.378 1.747 -0.963", "H 2.474 0.485 -0.936"], "intermediate 3": ["N 1.509 1.367 -0.175", "Si -0.210 0.861 -0.664", "N -0.853 1.633 0.975", "O -1.021 1.912 -1.632", "N 0.538 0.039 -2.235", "O -0.233 -2.908 0.571", "P -0.842 -1.611 1.081", "O -2.317 -1.706 1.428", "O -0.772 -0.607 -0.228", "O -0.001 -0.915 2.150", "O -3.565 0.661 1.253", "O 1.863 -2.264 -0.963", "O 2.536 -0.717 1.296", "H 2.137 1.540 -0.969", "H 1.979 0.604 0.407", "H -0.664 2.630 1.121", "H -0.452 1.104 1.767", "H -1.601 2.583 -1.241", "H 1.090 0.654 -2.842", "H 1.126 -0.775 -1.969", "H -0.216 -0.338 -2.819", "H 1.543 2.218 0.399", "H -1.882 1.488 1.051", "H -3.161 -0.251 1.315", "H -4.072 0.658 0.428", "H 1.084 -2.601 -0.431", "H 2.281 -3.046 -1.352", "H 2.530 -1.354 0.549", "H 1.647 -0.859 1.729"], "saddle 4": ["N 1.939 -1.099 0.365", "Si 1.187 0.486 -0.512", "N 0.471 2.071 -1.340", "O 2.649 0.884 -1.175", "N 0.689 1.081 1.105", "O -2.243 -0.423 -0.543", "P -1.271 -1.265 -1.399", "O -1.000 -2.621 -0.757", "O 0.147 -0.456 -1.356", "O -1.657 -1.321 -2.855", "O -2.369 2.217 -0.870", "O -1.402 -0.122 1.838", "O -0.281 -2.531 1.755", "H 1.250 -1.609 0.944", "H 2.744 -0.905 0.971", "H -0.542 2.211 -1.143", "H 0.557 2.003 -2.359", "H 3.418 0.316 -1.028", "H -0.409 0.476 1.522", "H 1.366 0.889 1.850", "H 0.480 2.082 1.161", "H 2.263 -1.775 -0.335", "H 0.959 2.931 -1.070", "H -2.613 2.571 -0.002", "H -1.853 -0.246 0.916", "H -1.061 -1.039 2.037", "H -2.385 1.225 -0.760", "H -0.602 -2.671 0.807", "H -0.433 -3.359 2.234"], "saddle 5": ["N 1.421 0.997 0.856", "Si -0.022 1.140 -0.345", "N -1.165 1.195 1.220", "O -0.206 2.749 -0.679", "N 1.207 1.014 -1.804", "O -0.692 -2.048 -2.293", "P -0.901 -1.440 -0.920", "O -2.104 -1.982 -0.174", "O -1.142 0.182 -1.133", "O 0.385 -1.363 -0.079", "O 0.787 -1.328 2.533", "O 1.886 -1.622 -2.935", "O -2.072 -1.344 2.413", "H 1.228 0.329 1.631", "H 1.637 1.907 1.284", "H -2.094 1.525 0.936", "H -0.850 1.836 1.958", "H -0.822 3.289 -0.163", "H 2.037 1.609 -1.706", "H 1.543 0.058 -2.035", "H 0.730 1.343 -2.651", "H 2.293 0.665 0.428", "H -1.341 0.281 1.682", "H 0.627 -1.519 1.570", "H -0.122 -1.298 2.884", "H 0.927 -1.848 -2.779", "H 1.961 -1.477 -3.890", "H -2.975 -1.204 2.731", "H -2.158 -1.643 1.462"], "saddle 6": ["N 1.485 1.349 -0.150", "Si -0.176 0.903 -0.654", "N -0.877 1.697 0.970", "O -1.053 1.889 -1.647", "N 0.562 0.054 -2.235", "O -0.275 -2.912 0.452", "P -0.828 -1.617 1.028", "O -2.281 -1.690 1.457", "O -0.781 -0.563 -0.222", "O 0.087 -1.003 2.099", "O -3.569 0.651 1.283", "O 1.938 -2.295 -0.898", "O 2.402 -0.610 1.141", "H 2.139 1.523 -0.918", "H 2.030 0.344 0.534", "H -0.737 2.708 1.068", "H -0.449 1.245 1.789", "H -1.653 2.543 -1.262", "H 1.108 0.672 -2.846", "H 1.162 -0.746 -1.973", "H -0.191 -0.331 -2.814", "H 1.550 2.157 0.474", "H -1.896 1.506 1.055", "H -3.144 -0.252 1.340", "H -4.083 0.637 0.462", "H 1.113 -2.635 -0.438", "H 2.444 -3.077 -1.163", "H 2.456 -1.307 0.430", "H 1.519 -0.837 1.640"]}, "run_times": ["search by a learned potential (OrbMol-v2) plus a model of solvation (29 atoms): 877 s on 32 vCPUs (AMD EPYC).", "convergence of saddles, with the descents to their ends, by B3LYP-D4 in C-PCM water, in PySCF, 12 runs (29 atoms): 407 to 1,638 s each on 8 vCPUs (AMD EPYC, Intel Xeon).", "relaxation of the lowest candidates by B3LYP-D4 in C-PCM water, in PySCF, 8 runs (16 to 29 atoms): 153 to 972 s each on 8 vCPUs (AMD EPYC, Intel Xeon).", "vibrations by B3LYP-D4 in C-PCM water, in PySCF, 11 runs (29 atoms): 549 to 1,252 s each on 32 vCPUs (AMD EPYC, Intel Xeon).", "def2-TZVPD single points in PySCF, in four functionals in SMD water, and in ωB97M-V also in C-PCM and a vacuum, 18 runs (29 atoms): 558 to 852 s each on 8 vCPUs (AMD EPYC, Intel Xeon).", "search by a learned potential (OrbMol-v2) plus a model of solvation, 6 runs (12 to 17 atoms): 66 to 428 s each on 16 vCPUs (AMD EPYC, Intel Xeon).", "relaxation of the lowest candidates by B3LYP-D4 in C-PCM water, in PySCF, 5 runs (4 to 17 atoms): 19 to 276 s each on 4 vCPUs (AMD EPYC, Intel Xeon).", "vibrations by B3LYP-D4 in C-PCM water, in PySCF, 3 runs (4 to 12 atoms): 12 to 191 s each on 4 vCPUs (AMD EPYC).", "vibrations by B3LYP-D4 in C-PCM water, in PySCF, 5 runs (16 to 17 atoms): 172 to 213 s each on 16 vCPUs (AMD EPYC).", "def2-TZVPD single points in PySCF, in four functionals in SMD water, and in ωB97M-V also in C-PCM and a vacuum, 8 runs (4 to 17 atoms): 14 to 295 s each on 4 vCPUs (AMD EPYC, Intel Xeon).", "search by a learned potential (OrbMol-v2) plus a model of solvation, 2 runs (4 to 8 atoms): 14 to 161 s each on 4 vCPUs (AMD EPYC)."]}